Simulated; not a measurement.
{"formula": "BaSi(PO4)2", "space_group": "C2/m", "property": "point defect", "of": {"defect": "K on Ba's site"}, "method": {"name": "HSE06 supercell at one k-point, with the atoms held where r²SCAN left them after a search in PBEsol, and corrected for its size", "program": "VASP 6.6.1, with our DFT code for the band gap and the permittivities, and pydefect 0.10.1 for the correction", "known_error": "Only two deep acceptors' levels were checked, which were 0.06 and 0.13 eV deeper than measured; it binds localised holes less deeply than our study in r²SCAN, by up to 2 eV in the widest gaps."}, "notes": ["Charges from +1 to −1 were calculated, in a supercell of 96 atoms whose images lie 10.5 Å apart. There, at one mean-value k-point, away from Γ, VASP relaxed eight defect structures with PBEsol, and then, with r²SCAN, the best at each charge that the defect held. A relaxation stops, often at its first step in the second functional, once it is predicted to gain under 4 meV more in the first or 8 meV in the second, and that gain is counted. One that runs out of steps may have up to 50 meV left. The size correction (after Kumagai and Oba) uses a static permittivity of 7.1 to 9.3 by axis.", "Only the nearest neighbours are listed, so longer bonds may be left out.", "The remaining notes are on the crystal's structure and ground state.", "The gap in r²SCAN is typically 20 to 30% too narrow, by our tests."], "caution": "Some of these results are doubtful; see the notes after them.", "values": {"host_band_gap_eV": 7.39, "stable_charges": [0, -1], "further_charges_may_be_stable": true, "transition_levels": [{"charges": "0/-1", "above_valence_band_eV": null, "below_conduction_band_eV": null}]}, "structure": {"cell": {"a": 7.902, "b": 4.974, "c": 7.658, "beta": 94.73}, "sites": [["Ba", "2a", 0, 0, 0], ["Si", "2c", 0, 0, 0.5], ["P", "4i", 0.3658, 0, 0.6909], ["O", "4i", 0.2171, 0, 0.5524], ["O", "4i", 0.3203, 0, 0.8793], ["O", "8j", 0.0233, 0.2478, 0.3348]], "relaxed_in": "r²SCAN", "starting_structure": "a calculated one from the Open Quantum Materials Database"}, "ground_state": {"method": "r²SCAN", "program": "our DFT code", "energy_above_hull_meV_per_atom": 0, "magnetic_order": "none"}, "notes_on_the_results": {"notes": ["VASP then ran HSE06 on two of the defect's structures and on the perfect cell, with the atoms held. Those are the states that were stable in r²SCAN or might become so, and the hybrid hasn't tested any other charge. The valence-band top is the perfect cell's highest level, moved by r²SCAN's step from its k-point to the true top, and the gap of 7.4 eV is HSE06's by our DFT code.", "As the Fermi level rises through the gap, the defect's charge goes from 0 to −1. (0/−1) isn't settled: at a charge of 0, the study in r²SCAN, with self-interaction taken out, traps its hole, and the hybrid binds it less than that study does, and by under 0.6 eV if at all, on a structure from that study. It isn't known whether the defect can turn positive.", "Counting from the valence-band top, the study from r²SCAN's energies, in the same gap, has (0/−1) at 1.21 eV. That study's energy at a charge of 0 isn't plain r²SCAN's, whose self-interaction tends to spread a carrier. The trapped hole's energy is taken from its orbital, as calculated in the same structure without that carrier.", "At a charge of −1, it has 10 O at 2.82 to 3.07 Å, where Ba had 10 O at 2.77 to 2.97 Å.", "With self-interaction taken out, the study in r²SCAN traps a hole 1.21 eV from the valence-band top, at a charge of 0. Methods can differ by half an eV or more on such a carrier, even on one structure.", "These further numbers aren't settled. A state at a charge of 0 isn't counted, since a carrier is bound less than in r²SCAN with its self-interaction taken out. If it is counted, then by HSE06's own states, at 0 and −1, (0/−1) lies 0.26 eV above the valence-band top.", "No starting structure put a second hole into the first one's distortion, so a state with two may lie lower than any here, which would deepen its level or add one.", "HSE06 often makes so wide a gap too narrow, by a few tenths of an eV or, in the widest, by over 2 eV, so levels may lie further from one edge or both than is given, and one just inside the true gap may be missed."]}, "run_times": {"this_property": ["Our DFT code, r²SCAN single point (12 atoms, 64 k-points): 7 s on 4 vCPUs (AMD EPYC).", "Our DFT code, HSE06 single point with band energies (12 atoms, 36 k-points, bands at 2 k-points): 30 s on 16 vCPUs (AMD EPYC).", "Our DFT code, r²SCAN single point with band energies (12 atoms, 147 k-points, bands at 4 k-points): 12 s on 4 vCPUs (AMD EPYC).", "Our DFT code, r²SCAN DFPT Γ-point phonons, permittivity and Born charges with their ground state (12 atoms, 64 k-points, further k-points of its own for the field's response): 18 s on 16 vCPUs (AMD EPYC).", "pydefect, finite-size charge corrections, 15 runs: 2 to 5 s each on 4 vCPUs (AMD EPYC), summing to 48 s.", "Its runs, timed or not, include those on the perfect crystal, and the semilocal search for the defect's structures."]}}